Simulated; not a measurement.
{"step": "Ru(C6H6)(chd)* + O* → Ru(cyclo[CH2CHCHCHCHCH])(C6H6)* + OH*", "abbreviations": {"chd": "1,3-cyclohexadiene, C6H8", "C6H6": "benzene, C6H6"}, "face": "Ru(0001)", "about": "Part of a network of reactions for the thermal atomic layer deposition of Ru on itself. The slab was cut from the crystal at rev-vdW-DF2's lattice (a = 2.711, c = 4.276 Å), and is 6.4 Å thick, with its lowest 50% of atoms held. In rev-vdW-DF2's tests of this slab with Cl, CO and an adatom, a finer k-mesh than the energies' moved an energy of adsorption by up to 0.01 eV (0.5%), a wider cell (where the site was the same) by 0.01 eV (0.6%), and more held layers by 0.07 eV (3.3%), where the percentages are of those energies' mean size.", "method": "Plane-wave PAW DFT in our DFT code. rev-vdW-DF2 made the structures and vibrations, from starts that learned potentials proposed, and r²SCAN+rVV10, optB88-vdW and RPBE are single points on those structures. optB88-vdW is close kin to rev-vdW-DF2, so their agreement shows little, and RPBE has no dispersion, so it binds large fragments too weakly. A star marks what is adsorbed. Each fragment is alone in its cell on a clean face, where a film that grows is crowded and rough. Energies are electronic, with no zero-point energy unless they say so. The slab is Ru100, with its lowest 50 atoms held, in a cell of 1.59 nm² by 27.5 Å, with a dipole correction. Its k-mesh is 2×2 shifted for structures and 3×3 shifted for energies, which are extrapolated from a Gaussian smearing of 0.2 eV. Each energy had a search for lower electronic states. rev-vdW-DF2's also tested for a magnet, and the other methods have spin only where it found one. Wavenumbers are with the slab held still, so by the reduced mass the stretch of a bond to one of its atoms is too low, by up to about half where that atom is much the lighter. Reactants and products are each at their lowest found, and apart, from runs that aren't among those timed here. For a metal complex that any cycle doses, a whole silane, H2, O2, O3 and N2O, that is only among the forms in which it lands from the gas. Atoms count as bonded within 1.22 times the sum of their covalent radii plus 0.1 Å, and hollows of different stacking aren't told apart.", "search": "The learned potential PET-MAD began 18 scans and 40 guesses with the bonds half made, and refined the lowest, which it also tried at 24 other places. Another learned potential climbed from 32 copies of the lowest tops. DFT tried 4 of the lowest paths, and a lower one may exist. Moves between sites and conformers are taken to be faster than the step. One calculator jumped between all these structures, which is the likely cause of any warning on its trajectory's energy.", "known_errors": ["Against 15 barriers of small molecules on Ru, Rh, Ir and NiAl, derived from measurements (three are those of functionals that match molecular beams, one of them RPBE), the mean absolute error was 0.41 eV (46% of the mean size) in rev-vdW-DF2, 0.50 (55%) in r²SCAN+rVV10, 0.35 (39%) in optB88-vdW and 0.16 (18%) in RPBE. On average rev-vdW-DF2 put the 7 from the gas 0.56 eV (77%) too low, the 5 splittings on the surface 0.29 eV (31%) too low and the 3 recombinations 0.28 eV (22%) too high. In rev-vdW-DF2, 29 differences between them of over 0.2 eV (0.87 on average) were 58% off, and 86% had the right sign. So rev-vdW-DF2 missed our pass mark (0.2 eV and 25%, with differences under 50% off and 85% right in sign). RPBE met it. Trends between faces are barely tested. No measured case had a halogen, a precursor or a large ligand, or was on Mo or a silicide.", "In all 26 whole reactions that were checked against tabulated enthalpies (of metal halides, carbonyls and RuO₄), all four methods put the way from the gaseous precursor to the film too far uphill, by a mean 1.6 to 1.9 eV a molecule (47% to 57% of the mean size). Their spread doesn't show this error, and how it's shared among the steps is unknown.", "A random 162 steps were searched again on PET-MAD alone, about three times as hard and from another seed. In rev-vdW-DF2 its top was over 0.1 eV lower (about 14% of a typical barrier) in 24, and that much higher in 11. Only 10 of the lower ones were converged saddles that lead to the products, and those were at most 0.5 eV lower.", "As a test of the program alone, VASP made r²SCAN+rVV10 single points on the same structures for 1099 steps of smaller fragments without spin. Its barriers differed from our DFT code's by a mean 0.004 eV (0.6% of their mean size), and by at most 0.03."], "outcome": "The top is a saddle that was converged on DFT's forces, with a negative curvature along its mode. DFT relaxations from its two sides gave the structures before and after it. Those could stop at 0.05 eV/Å, so either may be a shelf and no true minimum.", "top_above_the_reactants_eV": {"rev-vdW-DF2": 2.06, "r²SCAN+rVV10": 2.27, "optB88-vdW": 1.93, "RPBE": 1.76, "range": "0.51 eV, 25% of their mean size (0.34 eV without RPBE)"}, "reaction_energy_eV": {"rev-vdW-DF2": -1.81, "r²SCAN+rVV10": -2.04, "optB88-vdW": -1.62, "RPBE": -0.32, "range": "1.72 eV, 119% of their mean size (0.42 eV without RPBE)", "signs": "agree"}, "rates": {"about": "By transition-state theory, at kT/h over the highest in free energy of the top and the two sides, with no tunnelling, diffusion or count of equivalent paths. Where two fragments meet, a constant is per site, and is to be multiplied by both coverages. The adsorbate's atoms vibrate harmonically on a rigid slab, with imaginary modes and those under 50 cm⁻¹ raised to that, which understates the entropy of what is loosely bound.", "°C": [200, 300, 400], "forward": {"rev-vdW-DF2_zero_point_change_to_the_top_eV": -0.13, "rev-vdW-DF2_prefactor_over_the_top_at_300_°C_per_s": "8.5e+12", "log10_rate_constant_per_s": {"rev-vdW-DF2": [-7.7, -4.1, -1.5], "r²SCAN+rVV10": [-9.8, -5.8, -3.0], "optB88-vdW": [-6.2, -2.9, -0.5], "RPBE": [-4.4, -1.4, 0.8], "range": [5.4, 4.4, 3.8], "range_without_RPBE": [3.6, 2.9, 2.5]}}, "backward": {"rev-vdW-DF2_zero_point_change_to_the_top_eV": 0.03, "rev-vdW-DF2_prefactor_over_the_top_at_300_°C_per_s": "9.9e+13", "log10_rate_constant_per_s": {"rev-vdW-DF2": [-27.6, -20.3, -15.3], "r²SCAN+rVV10": [-32.1, -24.1, -18.5], "optB88-vdW": [-24.1, -17.4, -12.8], "RPBE": [-8.5, -4.6, -1.8], "range": [23.6, 19.5, 16.7], "range_without_RPBE": [8.0, 6.7, 5.7]}}}, "in_rev-vdW-DF2": {"apart": {"Ru(C6H6)(chd)*": "C to 1 Ru (×3)", "O*": "O to 3 Ru", "Ru(cyclo[CH2CHCHCHCHCH])(C6H6)*": "Ru to 4 Ru; C to 1 Ru (×9); C to 2 Ru", "OH*": "O to 3 Ru"}, "along_the_path": {"before": {"eV_against_the_top_on_the_structures_mesh": -1.47, "parting_C11–H13_Å": 1.11, "forming_H13–O28_Å": 3.49, "bonded": "C to 1 Ru; H to 1 Ru; O to 3 Ru"}, "top": {"eV_against_the_top_on_the_structures_mesh": 0.0, "parting_C11–H13_Å": 1.64, "forming_H13–O28_Å": 1.07, "bonded": "C to 1 Ru; O to 3 Ru"}, "after": {"eV_against_the_top_on_the_structures_mesh": -0.6, "parting_C11–H13_Å": 4.14, "forming_H13–O28_Å": 0.97, "bonded": "C to 1 Ru; H to 1 Ru; O to 3 Ru"}}, "at_the_top": {"bonds_to_the_slab_Å": {"C4–Ru(s)": [2.33], "O28–Ru(s)": [2.11, 2.12, 2.18]}, "own_bonds_Å": {"Ru1–C2": 2.15, "Ru1–C4": 2.12, "C2–C4": 1.44, "Ru1–C6": 2.17, "C4–C6": 1.44, "C6–C8": 1.51, "C8–C11": 1.5, "Ru1–C14": 2.36, "C2–C14": 1.43, "C11–C14": 1.42, "Ru1–C16": 2.23, "Ru1–C18": 2.19, "C16–C18": 1.42, "Ru1–C20": 2.2, "C18–C20": 1.43, "Ru1–C22": 2.26, "C20–C22": 1.42, "Ru1–C24": 2.23, "C22–C24": 1.42, "Ru1–C26": 2.25, "C16–C26": 1.42, "C24–C26": 1.43}, "bader_charge_e": -0.42, "bader_charges_e": {"Ru1": 0.65, "C2": -0.14, "C4": -0.23, "C6": -0.11, "C8": 0.04, "C11": -0.11, "C14": -0.09, "C16": -0.07, "C18": -0.08, "C20": -0.07, "C22": -0.06, "C24": -0.09, "C26": -0.08, "O28": -1.02}, "work_function_eV": {"clean": 5.29, "with_it": 3.74}, "d_band_centre_of_the_bonded_atoms_when_clean_eV": -1.46, "largest_move_of_a_slab_atom_Å": 0.06, "wavenumbers_cm-1": "373i 21 31 41 52 61 84 96 137 153 218 251 299 304 320 334 351 370 399 410 448 477 510 551 574 594 602 611 622 764 780 812 824 845 856 869 902 908 911 913 921 935 938 950 965 978 982 986 989 1002 1024 1063 1113 1125 1126 1126 1133 1246 1258 1315 1345 1356 1365 1371 1388 1408 1419 1426 1472 1487 1802 2474 2501 2945 2964 3005 3050 3069 3074 3088 3090 3099 3105 3112", "structure_Å": "Ru1 0.00 0.00 4.42; C2 -1.07 -0.82 2.75; H3 -1.98 -0.27 2.43; C4 0.24 -0.39 2.35; H5 0.37 0.63 1.87; C6 1.32 -1.04 3.05; H7 2.33 -0.62 2.91; C8 1.24 -2.55 3.21; H9 2.03 -2.91 3.88; H10 1.48 -3.05 2.22; C11 -0.12 -2.92 3.72; H12 -0.21 -3.70 4.48; H13 -0.68 -3.80 2.46; C14 -1.14 -1.92 3.66; H15 -2.11 -2.15 4.10; C16 1.38 0.78 5.98; H17 2.40 0.46 6.18; C18 1.14 1.78 4.99; H19 1.97 2.21 4.43; C20 -0.20 2.17 4.69; H21 -0.38 2.91 3.90; C22 -1.29 1.59 5.39; H23 -2.31 1.87 5.13; C24 -1.04 0.55 6.32; H25 -1.88 0.02 6.78; C26 0.29 0.16 6.64; H27 0.47 -0.65 7.36; O28 -0.89 -4.11 1.45; Ru(s) 0.41 -0.22 0.03; Ru(s) -2.33 -4.94 0.04; Ru(s) 0.44 -4.95 0.03; Ru(s) -0.96 -2.59 0.00"}}, "notes": ["Ru(C6H6)(chd)* is taken as it lands from the gas, with no full bond from its Ru to the slab. A form with one may be much lower, and may be the one in which it lands on another face.", "Whatever has over nine atoms other than H is in a wider cell than the rest. Each energy is taken against its own cell's clean slab."], "doubts": ["Some of these results are doubtful; see the notes after them."], "notes_on_the_results": {"doubts": ["Ru(cyclo[CH2CHCHCHCHCH])(C6H6)* has a ring that lies on the slab, and holds its Ru by only one carbon, so it's well on the way to splitting."]}, "run_times": ["a search for a fragment's poses with the learned potential PET-MAD (127 atoms): 364 s on 16 vCPUs (AMD EPYC).", "a search for a step's saddles with the learned potential PET-MAD (128 atoms): 3,320 s on 16 vCPUs (AMD EPYC).", "rev-vdW-DF2 search for a saddle and its ends in our DFT code, with the learned potential PET-MAD choosing the steps, 2 runs (128 atoms): 2,326 to 4,591 s each on 16 vCPUs (AMD EPYC).", "rev-vdW-DF2 relaxation of a slab in our DFT code (100 atoms): 82 s on 16 vCPUs (AMD EPYC).", "rev-vdW-DF2 single point on a slab in our DFT code, with a search for lower electronic states, 3 runs (100 to 128 atoms): 43 to 1,545 s each on 16 vCPUs (AMD EPYC).", "r²SCAN+rVV10 single point on a slab in our DFT code, with a search for lower electronic states, 2 runs (100 to 128 atoms): 330 to 521 s each on 16 vCPUs (AMD EPYC).", "optB88-vdW single point on a slab in our DFT code, with a search for lower electronic states, 2 runs (100 to 128 atoms): 94 to 175 s each on 16 vCPUs (AMD EPYC).", "RPBE single point on a slab in our DFT code, with a search for lower electronic states, 2 runs (100 to 128 atoms): 73 to 136 s each on 16 vCPUs (AMD EPYC).", "searches for saddles and their ends with a learned potential, and not DFT (128 atoms): 31 s on one shared H100.", "rev-vdW-DF2 force constants of an adsorbate by finite differences in our DFT code, 5 runs (128 atoms): 1,028 to 1,979 s each on 16 vCPUs (AMD EPYC)."]}